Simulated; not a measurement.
{"what": "The passage of one Ag atom through monolayer h-BN with a single B vacancy.", "series": ["Metals through monolayer h-BN with a single B vacancy (the metal changes)", "Ag through monolayer h-BN with a single B vacancy, under biaxial tension (the strain changes)", "Ag through openings in monolayer h-BN (the opening changes)"], "method": "Plane-wave PAW DFT in our DFT code, with a smooth cutoff about 510 eV, Gaussian smearing of 0.01 eV, a dipole correction and a search for lower electronic states at each minimum and top. Structures, and every value that names no other method, are from r²SCAN+rVV10 on Γ alone, at its own lattice constant. The values of HSE06+rVV10, rev-vdW-DF2, RPBE are single points at those structures, and not their own minima or saddles. HSE06's rVV10 has our DFT code's own fitted damping. RPBE has no dispersion. The periodic cell is neutral, with one guest, and the sheet free-standing, with no substrate, metal film or field. Energies are static, with no zero-point or thermal terms, and with collinear spin and no spin–orbit coupling.", "search": "The learned potential PET-MAD-S 1.6 proposed the structures: it dropped the atom on up to ten spots of each face (or of one, where they're alike) and put it at 16 random places in the sheet, all within 2.3 Å of the defect's middle, and relaxed 6 ways through, of which 1 had its minima relaxed in DFT. The minima and tops given here were then relaxed in r²SCAN+rVV10, with every atom free and the cell fixed, the tops by a climbing elastic band. The atom was also dropped into the widest channel in r²SCAN+rVV10 itself. The path is the lowest over all those hops, which may be joined through copies by symmetry. Hops that looked far lower than the highest weren't climbed. No path was tried on which the atom stays behind in place of one of the sheet's, so a lower route may exist.", "lab_check": "The barriers are unchecked, as we found no measured one for a metal's passage through a known opening. Against related measurements, mostly on supported sheets or bulk crystals, r²SCAN+rVV10 missed two of our marks. Taking a top under the free atom's energy plus 0.3 eV as passable, it gave 4 of 5 reported outcomes (3 of them inferred with DFT's help), but not the only one that was blocked, Au at bilayer silica. For K on graphene it gave a binding 46% (0.46 eV) stronger, and a height just over 7% lower, than those on graphite, against marks of 25% and 7%. It met our marks on 6 bond lengths in graphene's holes (1.2% off on average; 4 are EXAFS fits of N-doped carbon powders) and on adatoms' sites and magnetism (5 of 6 right, but not Co's site).", "known_errors": "The search can miss a lower path or minimum. A second one, with other random starts and twice the effort, moved 5 of 58 random cases' barriers by over 0.1 eV: one down by 0.4 eV (53%), and four up by 8 to 14%. Another learned potential led DFT to a barrier over 0.1 eV lower in 2 of 27 (by 4 to 5%), and to such a deeper minimum in 1 of 28 (by 7% of its binding). Cells about twice as large moved 10 barriers by 0.05 eV on average (1.5% of their mean, but 45% of the smallest), and their binding energies by up to 7%, though the cases that depend most on the k-mesh weren't among them. In 4 cases VASP, on the same structures, differed by up to 0.02 eV in the barrier (at most 8%) and up to 0.13 eV in the binding energy (29% of that one).", "definitions": "A minimum counts if the guest has pulled none of the sheet's atoms from its place and lies within 3.1 Å of the defect's axis, or else only where no other was found. A landing is the lowest such one that an atom dropped from that side relaxed into, which can lie within the sheet, or at which the proposed paths stopped at over 0.5 Å from the middle on that side, if the way from there has the same top. A barrier is the path's top over that landing, so it leaves out the energy to get away again afterwards. The binding energy is the free atom's and the empty sheet's, less that of the deepest minimum that counts, which needn't lie on the path. A height is over the sheet's middle plane, as that lies about the atom. The solid metal is fcc Ag.", "empty_sheet": {"cell": "N36B35", "unstrained_lattice_constant_A": 2.499, "faces_are_alike": true, "widest_straight_channel_radius_to_the_nuclei_A": 1.56, "buckling_A": 0.51, "cell_moment_muB": {"r²SCAN+rVV10": 1.0, "HSE06+rVV10": 1.0, "rev-vdW-DF2": 1.0, "RPBE": 1.0}, "highest_filled_and_lowest_empty_level_from_the_upper_vacuum_eV": {"r²SCAN+rVV10": [-6.07, -4.8], "HSE06+rVV10": [-6.62, -4.47]}, "about": "This is the lowest form that was found from starts near the plain cut. One whose atoms have hopped to other sites could be lower.", "largest_move_as_the_opening_relaxed_A": 0.3}, "free_atom_moment_muB": {"r²SCAN+rVV10": 1.0, "HSE06+rVV10": 1.0, "rev-vdW-DF2": 1.0, "RPBE": 1.0}, "outcome": "In r²SCAN+rVV10 the cell's moment is 2 μB at the upper landing and 0 at the top, so the barrier assumes that the spin changes freely on the way. In r²SCAN+rVV10 the opening holds the atom 3.5 eV more tightly than the perfect sheet does, so getting away costs more than passing.", "energies": {"barrier_from_above_eV": {"r²SCAN+rVV10": 1.3, "HSE06+rVV10": 1.39, "rev-vdW-DF2": 1.17, "RPBE": 1.29}, "binding_energy_eV": {"r²SCAN+rVV10": 3.8, "HSE06+rVV10": 3.63, "rev-vdW-DF2": 3.71, "RPBE": 3.0}, "top_over_the_free_atom_eV": {"r²SCAN+rVV10": -2.5, "HSE06+rVV10": -2.24, "rev-vdW-DF2": -2.55, "RPBE": -1.7}, "deepest_minimum_over_the_solid_metal_eV": {"r²SCAN+rVV10": -0.63}, "top_over_the_solid_metal_eV": {"r²SCAN+rVV10": 0.66}, "deepest_minimum_over_an_adatom_on_the_perfect_sheet_eV": {"r²SCAN+rVV10": -3.5, "HSE06+rVV10": -3.45, "rev-vdW-DF2": -3.54, "RPBE": -3.22}, "top_over_an_adatom_on_the_perfect_sheet_eV": {"r²SCAN+rVV10": -2.21, "HSE06+rVV10": -2.06, "rev-vdW-DF2": -2.37, "RPBE": -1.93}}, "agreement": {"barrier_from_above": "The 4 functionals span 0.22 eV (17% of r²SCAN+rVV10's value), and agree on the sign.", "binding_energy": "The 4 functionals span 0.80 eV (21% of r²SCAN+rVV10's value), and agree on the sign.", "top_over_the_free_atom": "The 4 functionals span 0.85 eV (34% of r²SCAN+rVV10's value), and agree on the sign."}, "rates": {"about": "log₁₀ of the passages a second of an atom at the upper landing, by Arrhenius's law with an assumed, and not calculated, attempt frequency of 10¹³ per second. It leaves out getting away on the far side, and the atom's leaving by easier ways.", "at_100_C": {"r²SCAN+rVV10": -4.6, "HSE06+rVV10": -5.8, "rev-vdW-DF2": -2.8, "RPBE": -4.4, "spread_in_decades": 3.0}, "at_400_C": {"r²SCAN+rVV10": 3.3, "HSE06+rVV10": 2.6, "rev-vdW-DF2": 4.2, "RPBE": 3.3, "spread_in_decades": 1.6}}, "landing_from_above": {"height_A": 1.54, "nearest_neighbours_A": {"N": [2.08, 2.08, 2.08]}, "guest_hirshfeld_moment_muB": 0.47, "guest_bader_charge_e": 0.79, "largest_move_of_a_sheet_atom_A": 0.98, "cell_moment_muB": {"r²SCAN+rVV10": 2.0, "HSE06+rVV10": 2.0, "rev-vdW-DF2": 2.0, "RPBE": 2.0}, "highest_filled_and_lowest_empty_level_from_the_upper_vacuum_eV": {"r²SCAN+rVV10": [-5.59, -4.0], "HSE06+rVV10": [-6.18, -3.7]}}, "top_of_the_path": {"height_A": 0.01, "nearest_neighbours_A": {"N": [1.93, 1.93, 1.93], "B": [2.31, 2.31]}, "guest_hirshfeld_moment_muB": 0.0, "guest_bader_charge_e": 0.92, "largest_move_of_a_sheet_atom_A": 1.11, "cell_moment_muB": {"r²SCAN+rVV10": 0.0, "HSE06+rVV10": 0.0, "rev-vdW-DF2": 0.0, "RPBE": 0.0}, "highest_filled_and_lowest_empty_level_from_the_upper_vacuum_eV": {"r²SCAN+rVV10": [-6.06, -4.21], "HSE06+rVV10": [-6.65, -3.99]}, "energy_of_bending_the_sheet_alone_eV": 1.46}, "path": {"about": "From above to below, in r²SCAN+rVV10. Energies count from the landing from above, and the images' include the smearing's entropy.", "steps": [{"minimum_eV": 0.0, "height_A": 1.54, "nearest_neighbours_A": {"N": [2.08, 2.08, 2.08]}}, {"hop": "climbed", "top_eV": 1.3, "images_height_A": [1.54, 1.5, 1.41, 0.65, 0.01, -0.96, -1.48, -1.54], "images_eV": [0.0, 0.09, 0.28, 1.28, 1.3, 1.08, 0.13, 0.0], "images_cell_moment_muB": [2.0, 2.0, 2.0, 0.0, 0.0, 2.0, 2.0, 2.0]}, {"minimum_eV": 0.0, "height_A": -1.54, "nearest_neighbours_A": {"N": [2.08, 2.08, 2.08]}}], "crosses_this_far_from_the_axis_A": 0.4}, "structures": {"about": "Cartesian positions in Å, from r²SCAN+rVV10, of the guest and of 24 of the sheet's atoms about its way.", "cell": [[14.996, 0.0, 0.0], [-7.498, 12.987, 0.0], [0.0, 0.0, 14.0]], "empty": ["N 1.34 -0.78 0.00", "B -1.26 2.16 0.10", "N 0.02 1.59 0.26", "N -1.25 3.62 0.09", "B 1.22 -2.18 0.00", "N 2.50 -2.89 0.01", "B 2.50 0.03 0.00", "N 3.75 -0.72 -0.01", "B 1.28 2.18 0.10", "N 2.52 1.46 0.01", "B 0.00 4.34 0.08", "N 1.26 3.63 0.08", "B 3.74 -2.16 0.00", "B 3.76 2.18 0.00", "N -3.76 -0.73 -0.09", "B -3.75 -2.17 -0.08", "N -2.51 -2.91 -0.08", "B -2.50 0.01 -0.10", "N -1.37 -0.81 -0.26", "B -3.75 2.16 0.00", "N -2.50 1.44 0.00", "B 0.00 -4.35 0.00", "B -1.25 -2.20 -0.10", "N -0.01 -2.91 -0.02"], "landing_from_above": ["Ag 0.00 0.00 1.95", "N 1.45 -0.84 0.72", "B -1.27 2.21 0.36", "N 0.00 1.67 0.72", "N -1.26 3.63 0.06", "B 1.28 -2.20 0.36", "N 2.51 -2.90 0.06", "B 2.54 -0.01 0.36", "N 3.77 -0.72 0.06", "B 1.27 2.21 0.36", "N 2.51 1.45 0.30", "B 0.00 4.34 -0.01", "N 1.26 3.63 0.06", "B 3.76 -2.17 -0.01", "B 3.75 2.16 0.08", "N -3.77 -0.72 0.06", "B -3.76 -2.17 -0.01", "N -2.51 -2.90 0.06", "B -2.54 -0.01 0.36", "N -1.45 -0.84 0.72", "B -3.75 2.16 0.08", "N -2.51 1.45 0.30", "B 0.00 -4.33 0.07", "B -1.28 -2.20 0.36", "N 0.00 -2.90 0.30"], "top_of_the_path": ["Ag 0.00 -0.37 0.01", "N 1.51 -0.85 1.10", "B -1.27 2.16 -0.25", "N 0.00 1.56 0.00", "N -1.26 3.61 -0.17", "B 1.34 -2.18 0.53", "N 2.55 -2.92 0.37", "B 2.60 -0.03 0.73", "N 3.84 -0.73 0.51", "B 1.27 2.16 0.26", "N 2.51 1.43 0.50", "B 0.00 4.31 0.00", "N 1.26 3.61 0.17", "B 3.80 -2.18 0.39", "B 3.76 2.16 0.36", "N -3.84 -0.73 -0.51", "B -3.80 -2.18 -0.40", "N -2.55 -2.92 -0.37", "B -2.60 -0.03 -0.73", "N -1.51 -0.85 -1.09", "B -3.76 2.16 -0.36", "N -2.51 1.43 -0.50", "B 0.00 -4.25 0.00", "B -1.34 -2.18 -0.53", "N 0.00 -2.75 0.00"]}, "run_times": ["relaxation with r²SCAN+rVV10 in our DFT code (2 atoms): 4 s on 8 vCPUs (AMD EPYC).", "starting structures, relaxed by the learned potential PET-MAD-S 1.6 (71 atoms): 75 s on 4 vCPUs (AMD EPYC).", "r²SCAN+rVV10 relaxations in our DFT code, with searches for lower electronic states, 17 runs (71 to 72 atoms): 71 to 225 s each on 16 vCPUs (AMD EPYC).", "a search for resting places and paths, by the learned potential PET-MAD-S 1.6 (72 atoms): 540 s on 8 vCPUs (AMD EPYC).", "r²SCAN+rVV10 climbing elastic band in our DFT code, with a search for lower electronic states at its top (72 atoms): 776 s on 16 vCPUs (AMD EPYC).", "single points in our DFT code, with searches for lower electronic states, by r²SCAN+rVV10, rev-vdW-DF2, RPBE, 4 runs (1 to 72 atoms): 39 to 359 s each on 16 vCPUs (AMD EPYC).", "HSE06+rVV10 single point in our DFT code, started from r²SCAN+rVV10's, with searches for lower electronic states, 4 runs (1 to 72 atoms): 16 to 27 s each on one H200.", "single points in our DFT code, with searches for lower electronic states, by r²SCAN+rVV10 (71 atoms): 65 s on 16 vCPUs (AMD EPYC).", "r²SCAN+rVV10 relaxation of the solid metal in our DFT code (1 atoms): 7 s on 8 vCPUs (AMD EPYC)."]}